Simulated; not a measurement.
{"formula": "TlAsS2", "space_group": "P2_1/c", "property": "the band gap in the modified Becke–Johnson potential, a semilocal stand-in for a hybrid", "method": {"name": "the mBJ potential, starting from the crystal as relaxed in r²SCAN+rVV10", "program": "VASP 6.6.1", "run_in": "mBJ", "in_general": "Tran and Blaha's potential (2009) is made for gaps. It is self-consistent on the ground state's structure and magnetic order, without spin–orbit coupling. In our tests against measured gaps, it erred by 0.2 eV without bias for 29 common s–p semiconductors, where r²SCAN was 0.55 too low. mBJ averaged 0.7 too low for wide-gap insulators, 0.4 for empty d shells and 1.3 for copper(I). Open d shells can be far off. VASP gives the potential and its levels, and our own scripts find the band edges.", "caveats": ["The authors of mBJ fitted its two parameters to the measured band gaps of 23 solids, and this crystal may have been among them."]}, "structure": {"cell": {"a": 6.097, "b": 11.36, "c": 12.3, "beta": 104.65}, "sites": [["Tl", "4e", 0.165, 0.1864, 0.0539], ["Tl", "4e", 0.2677, 0.5572, 0.8992], ["As", "4e", 0.2244, 0.6648, 0.1941], ["As", "4e", 0.4635, 0.0886, 0.8632], ["S", "4e", 0.1874, 0.5577, 0.6497], ["S", "4e", 0.2679, 0.0388, 0.681], ["S", "4e", 0.2788, 0.6851, 0.3754], ["S", "4e", 0.421, 0.2109, 0.3319]], "relaxed_in": "r²SCAN+rVV10", "starting_structure": "a measured one from the Crystallography Open Database"}, "values": {"band_gap_in_mBJ_in_eV": 1.97, "excess_of_the_least_direct_gap_over_the_band_gap_in_mBJ_in_eV": 0.18}, "notes_on_the_results": {"notes": ["Band gap in mBJ, by VASP, on the structure that r²SCAN+rVV10 gave: 1.97 eV, indirect, from a point near k = (0.44, 0, −0.53) to Γ. The least direct gap is 2.15 eV, at the zone-boundary point k = (0.5, 0, 0). Here k is in the reciprocal axes of the conventional cell.", "The potential's strength c, which follows from the cell's mean of |∇ρ|/ρ, is 1.26. Becke and Johnson's own potential has c = 1.", "Band gap in r²SCAN+rVV10 itself, by our DFT code in the ground state: 1.74 eV, indirect, from a point near k = (0.42, 0.04, −0.42) to Γ."]}, "run_times": {"this_calculation": ["VASP, mBJ ground state and band-edge search (32 atoms, 12 k-points): 42 min on 16 vCPUs (AMD EPYC)."]}}